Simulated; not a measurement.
{"formula": "SrPtZn", "space_group": "Pnma", "property": "Seebeck coefficient against doping and temperature", "of": {"carriers": "holes"}, "method": {"name": "Boltzmann equation at a constant relaxation time, on r²SCAN's bands with spin–orbit coupling", "program": "The DFT code and BoltzTraP2 26.3.1", "known_error": "In our tests on six undoped semimetals at 300 K, it had the wrong sign in four, and missed the measured coefficients by 9 to 177 μV/K. In later tests with the DFT code on ScAs and WSi₂, whose bands overlap by over 1 eV, it had the right signs, and missed their small coefficients by up to 7 μV/K. Our only test on a doped crystal whose bands overlap by over 0.1 eV in r²SCAN was Cu₃SbSe₄, which is really a semiconductor, and there it missed measured coefficients by up to 340 μV/K."}, "notes": ["Each mass is that of one parabolic band with as many holes and the same conductivity or Seebeck coefficient. Those are of the holes alone, and count the undoped crystal's own among them.", "The values without an axis are for grains of all orientations side by side.", "While one sign of carrier conducts, the coefficient depends on how the relaxation time changes with energy, and not on its length. The second set of values has scattering in proportion to the density of states, which in doped crystals missed measurements by more, nearly always falling short, and sometimes had the wrong sign. Among undoped semimetals it had the measured sign in CoSi, NbP, NbAs, TaAs and ScAs, but on r²SCAN's bands not in Fe₂VAl.", "Doping only moves the Fermi level in the static crystal's bands, which is crude at 10²¹ per cm³. Phonon drag and polarons are left out, and whether the crystal can be so doped or so heated isn't calculated."], "caution": "Some of these results are doubtful; see the notes after them.", "structure": {"cell": {"a": 7.448, "b": 4.502, "c": 7.785}, "sites": [["Sr", "4c", 0.0085, 0.25, 0.1935], ["Pt", "4c", 0.2978, 0.25, 0.903], ["Zn", "4c", 0.1652, 0.25, 0.5794]], "relaxed_in": "r²SCAN", "starting_structure": "a calculated one from the Materials Cloud three-dimensional crystals database, as copied in the data set Massive Atomic Diversity"}, "values": {"seebeck_coefficient_microvolt_per_K": null}, "ground_state": {"method": "r²SCAN", "program": "dft", "energy_above_hull_meV_per_atom": 6, "magnetic_order": "none"}, "notes_on_the_results": {"notes": ["The interpolation misses further points by about 14 meV, which is more than our check allows. So the figures are only a guide, and aren't counted as this crystal's values.", "The undoped crystal's own electrons and holes change the coefficient by 10 μV/K or more up to 10²¹ per cm³ at 300 K, up to 10²¹ at 600 K and up to 10²¹ at 900 K, and the second set's often at heavier doping and lower temperature too. Those values, of which some even have their sign reversed, hang on the overlap, and on giving electrons and holes the same relaxation time.", "The bands have an overlap of 1.36 eV, against an overlap of 1.35 eV without spin–orbit coupling. A narrow gap or an overlap can change much with the method, and these results with it.", "Within 0.3 eV of their top, the valence bands have maxima at a point near k = (0.29, 0, 0) (2 valleys) and at a point near k = (0, 0, 0.42) (2 valleys, 0.21 eV lower). Here k is in the reciprocal axes of the conventional cell. Valleys with a barrier of under 15 meV between them count as one.", "BoltzTraP2 interpolated the bands from 735 k-points that symmetry leaves distinct, and misses further points in and around the overlap by about 14 meV.", "If the real crystal has a gap, even HSE06 may leave it too narrow or closed, since the structure was relaxed without one, which can move the bonds that set it.", "The undoped values hang on the overlap, and the coefficient above all on the assumption that electrons and holes have the same relaxation time.", "The highest power factor is sought among the dopings of 10¹⁷ to 10²¹ per cm³ that give the coefficient the carriers' own sign, and leave the Fermi level within 0.5 eV of the overlap. At 300, 600 and 900 K it is still rising at one of those limits. At 300, 600 and 900 K its coefficient is under 100 μV/K in size, so the carriers' own conduction of heat would leave a poor thermoelectric.", "The remaining notes are on the crystal's structure and ground state.", "The crystal lies 6 meV per atom above another structure of this formula, one from Alexandria in space group P6_3/mmc."]}, "run_times": {"this_property": ["r²SCAN+SOC single point with band energies, 6 runs (12 atoms, 192 k-points): from 37 s (bands at 39 k-points) to 2.2 min (bands at 227 k-points) on 16 vCPUs (AMD EPYC), summing to 7.3 min.", "BoltzTraP2, band interpolation and Boltzmann transport (12 atoms, 12 bands, 735 irreducible k-points): 16 s on 4 vCPUs (Intel Xeon).", "BoltzTraP2, band interpolation and search for valleys (12 atoms, 12 bands, 735 irreducible k-points): 12 s on 4 vCPUs (Intel Xeon).", "Together these used 2.0 vCPU-hours."]}}